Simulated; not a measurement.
{"formula": "CaHo2S4", "space_group": "Pnma", "property": "band gap under pressure", "method": {"name": "r²SCAN, from cells of slightly less and more volume with the shape and atoms relaxed, at 0 K", "program": "our DFT code", "known_error": "In our tests of r²SCAN on nine mostly stiff crystals without moments, the gap's dE/d ln V was on average 1.0 eV from the measured one and its dE/dP 7 meV per GPa, though a soft crystal's error per GPa can be many times that; none of those tests used our PAW files with 4f in the core."}, "notes": ["With 4f held in the core, the band edges are those of the other electrons, and the real crystal may have a 4f level between them.", "The remaining notes are on the crystal's structure and ground state.", "Ho is calculated as trivalent, with its 4f electrons held in the core, so their moment and levels are left out. Its PAW file is pslibrary's, regenerated with an added f projector that was set by agreement with VASP.", "The gap in r²SCAN is typically 20 to 30% too narrow, by our tests."], "caution": "The crystal's structure or ground state is in some doubt; see the notes after the results.", "values": {"gap_slope_with_pressure_meV_per_GPa": -47.7, "gap_slope_with_log_volume_eV": 3.27, "least_direct_gap_slope_with_log_volume_eV": 3.27, "hydrostatic_bulk_modulus_GPa": 68.7}, "structure": {"cell": {"a": 12.915, "b": 3.877, "c": 13.076}, "sites": [["Ca", "4c", 0.1306, 0.25, 0.0823], ["Ho", "4c", 0.3537, 0.25, 0.2972], ["Ho", "4c", 0.3925, 0.25, 0.9165], ["S", "4c", 0.0295, 0.25, 0.8821], ["S", "4c", 0.243, 0.25, 0.4741], ["S", "4c", 0.2823, 0.25, 0.7375], ["S", "4c", 0.4663, 0.25, 0.1174]], "relaxed_in": "r²SCAN", "starting_structure": "a calculated one from the Materials Project"}, "ground_state": {"method": "r²SCAN", "program": "our DFT code", "energy_above_hull_meV_per_atom": 0, "band_gap_eV": 1.89, "magnetic_order_without_4f_moments": "none"}, "notes_on_the_results": {"notes": ["With 2% less and more volume (steps of 0.02 in ln V), and the shape and atoms relaxed, the pressure changes by +1.43 and −1.32 GPa, which is a bulk modulus of 68.7 GPa. Each 1% of volume changes a by 0.34%, b by 0.29% and c by 0.37%.", "The r²SCAN gap changes by −67 meV when squeezed and by +64 meV when stretched, so dE/d ln V is 3.27 eV and dE/dP is −47.7 meV per GPa.", "The gap stays direct, so the least direct gap has nearly the same slope.", "The remaining notes are on the crystal's structure and ground state.", "Learned potentials relaxed some other structures of this formula and put them higher, and DFT didn't calculate them, so one may still be lower."]}, "run_times": {"this_property": ["Our DFT code, r²SCAN relaxation in a fixed cell, 8 runs (28 atoms, 56 k-points): from 31 s to 41 s (both of those: 4 steps) on 16 vCPUs (AMD EPYC), summing to 4.7 min.", "Our DFT code, r²SCAN single point with band energies, 3 runs (28 atoms, 20 k-points, bands at 14 k-points): 13 to 17 s each on 16 vCPUs (AMD EPYC), summing to 47 s.", "Together these used 87 vCPU-minutes."]}}